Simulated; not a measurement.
{"formula": "ScCo2Sn", "space_group": "Fm-3m", "property": "phonon spectrum", "method": {"name": "harmonic phonons by finite displacements in r²SCAN", "program": "The DFT code for the forces and phonopy 4.13 for the interpolation, with our own scripts for the force constants and sums", "known_error": "In our tests on crystals that r²SCAN makes magnetic metals, the highest optical frequency at Γ, without any longitudinal shift, was typically 4% from the measured one and at worst 19% (12 crystals), but it gave a stable ferromagnet (hcp Co) a large imaginary mode in two programs."}, "notes": ["The force constants are from frozen waves at 9 distinct wavevectors, on a superlattice that is at least 12 Å across.", "Its magnetic state has less symmetry than its space group, as has any distortion that comes with it, which can split modes, and where it makes two kinds of one named point, the softer is listed.", "The electrons are smeared by 0.15 eV, which weakens any anomaly that comes from the Fermi surface.", "The sums over the modes are given whether or not the crystal survives to each temperature, and leave out anharmonicity, thermal expansion, the electrons' part and the spins' part.", "The k-points can move a metal's low modes far: in our tests a denser mesh raised one by half in one metal, and made a large imaginary one real in another.", "The spectrum is that of this magnetic state, and weak moments that the real metal lacks could hide an instability.", "An instability that the Fermi surface causes between the calculated wavevectors could be missed, as could a weak one to a uniform strain.", "The Debye temperature is that of a Debye spectrum with the same mean frequency, and can lie far from the usual one, which rests on the sound waves.", "The dispersion's lines are in the reciprocal axes of the conventional cell, and run from Γ up to the wave that doubles the primitive cell. A point with * is interpolated, which is least sure for the lowest branches, and can make a real mode imaginary. The moments make some equivalent directions unlike. Each line is only one of those, and its indices don't say which.", "The values leave out spin–orbit coupling.", "The remaining notes are on the crystal's structure and ground state.", "r²SCAN can give a metal moments that are too large, or that the real one lacks, and can choose the wrong order."], "caution": "The crystal's structure or ground state is in some doubt; see the notes after the results.", "structure": {"cell": {"a": 6.218}, "sites": [["Sc", "4a", 0, 0, 0], ["Co", "8c", 0.25, 0.25, 0.25], ["Sn", "4b", 0.5, 0.5, 0.5]], "relaxed_in": "r²SCAN", "starting_structure": "a measured one from the Crystallography Open Database"}, "values": {"has_imaginary_modes": false, "highest_frequency_cm-1": 293, "optical_frequencies_at_gamma_cm-1": [187, 187, 188, 191, 191, 194, 266, 266, 277], "frequencies_at_zone_boundary_cm-1": {"L": [113, 122, 138, 146, 158, 189, 204, 206, 207, 248, 258, 268], "X": [117, 117, 135, 170, 170, 182, 182, 196, 199, 270, 270, 293]}, "dispersion_cm-1": {"(ζ, 0, 0)": {"ζ = 0": [0, 0, 0, 187, 187, 189, 191, 191, 194, 266, 266, 277], "ζ = 1/4*": [46, 48, 67, 174, 175, 186, 190, 201, 201, 265, 266, 278], "ζ = 1/2*": [89, 91, 122, 158, 162, 182, 188, 202, 204, 263, 268, 280], "ζ = 3/4*": [119, 120, 143, 155, 158, 184, 193, 196, 196, 261, 270, 282], "ζ = 1": [122, 126, 139, 173, 175, 175, 180, 196, 201, 261, 268, 283]}, "(ζ, ζ, 0)": {"ζ = 0": [0, 0, 0, 187, 187, 189, 191, 191, 194, 266, 266, 277], "ζ = 1/4*": [51, 64, 101, 167, 173, 182, 190, 202, 204, 264, 264, 279], "ζ = 1/2": [90, 113, 133, 176, 180, 182, 185, 196, 198, 256, 261, 281], "ζ = 3/4*": [113, 130, 134, 168, 172, 181, 184, 192, 207, 262, 265, 287], "ζ = 1": [117, 117, 135, 170, 170, 182, 182, 196, 199, 270, 270, 293]}, "(ζ, ζ, ζ)": {"ζ = 0": [0, 0, 0, 187, 187, 189, 191, 191, 194, 266, 266, 277], "ζ = 1/8*": [35, 39, 64, 175, 179, 182, 196, 197, 202, 265, 266, 277], "ζ = 1/4*": [68, 75, 119, 166, 168, 171, 201, 201, 206, 262, 263, 276], "ζ = 3/8*": [97, 105, 147, 150, 158, 186, 199, 204, 205, 255, 260, 271], "ζ = 1/2": [113, 122, 138, 146, 158, 189, 204, 206, 207, 248, 258, 268]}}, "density_of_states": {"bin_width_cm-1": 20, "percent_of_modes": [0, 0, 1, 1, 3, 7, 12, 6, 14, 21, 10, 0, 6, 17, 2]}, "mean_frequency_cm-1": 188, "mean_frequency_by_element_cm-1": {"Sc": 243, "Co": 180, "Sn": 149}, "debye_temperature_of_the_mean_frequency_K": 360, "widest_gap_cm-1": 33, "branch_groups": [{"branches": 9, "range_cm-1": [0, 215], "kinetic_energy_percent": {"Co": 62, "Sn": 32}}, {"branches": 3, "range_cm-1": [248, 293], "kinetic_energy_percent": {"Sc": 79, "Co": 15}}], "zero_point_energy_meV_per_atom": 34.9, "vibrational_free_energy_meV_per_atom": {"50 K": 35, "100 K": 32, "200 K": 17, "298 K": -9, "600 K": -130, "1000 K": -351}, "vibrational_entropy_J_per_K_mol_atoms": {"50 K": 1.6, "100 K": 8.1, "200 K": 20.7, "298 K": 29.6, "600 K": 46.3, "1000 K": 58.9}, "isochoric_heat_capacity_J_per_K_mol_atoms": {"50 K": 4.7, "100 K": 14.2, "200 K": 21.3, "298 K": 23.2, "600 K": 24.5, "1000 K": 24.8}, "isochoric_specific_heat_at_298_K_J_per_g_K": 0.329, "mean_on_site_force_constant_N_per_m": {"Sc": 163, "Co": 117, "Sn": 171}, "rms_displacement_along_one_axis_at_298_K_Å": {"Sc": 0.065, "Co": 0.072, "Sn": 0.063}, "rms_displacement_along_one_axis_at_0_K_Å": {"Sc": 0.041, "Co": 0.041, "Sn": 0.033}}, "ground_state": {"method": "r²SCAN", "program": "dft", "energy_above_hull_meV_per_atom": 0, "magnetic_order": "antiferromagnetic"}, "notes_on_the_results": {"notes": ["The zone's boundary is listed only where a wave doubles the cell. The softest mode there has 69% of its kinetic energy on Sn and 31% on Co, and moves the atoms mostly across the wavevector. Sn moves furthest.", "The forces are those of its calculated antiferromagnetic order at 0 K.", "The remaining notes are on the crystal's structure and ground state.", "In its magnetic order, a distortion strains the crystal by up to 2.1%, which is averaged out in the structure that is given."]}, "run_times": {"this_property": ["r²SCAN single point, 29 runs (spin-polarised): from 19 s (8 atoms, 1,200 k-points) to 8.8 min (32 atoms, 300 k-points) on 16 vCPUs (AMD EPYC), summing to 1.9 h.", "phonopy, phonon spectrum and thermal properties from given force constants (4 atoms): 2 s on 4 vCPUs (AMD EPYC).", "phonopy, phonon density of states from given force constants (4 atoms): 2 s on 4 vCPUs (AMD EPYC).", "phonopy, phonon dispersion from given force constants (4 atoms): 2 s on 4 vCPUs (AMD EPYC).", "Together these used 30 vCPU-hours."]}}